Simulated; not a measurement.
{"formula": "SrCaSn2O6", "space_group": "Pmc2_1", "property": "electric field gradients and quadrupole couplings", "method": {"name": "r²SCAN", "program": "dft", "known_error": "In our tests on 74 crystals, 83 quadrupole couplings of various elements lay typically 10% from the measured ones, and within 25% four times in five, though small ones can be far off."}, "notes": ["The gradients are for atoms at rest. Vzz is the tensor's principal value of largest size. A coupling is the size of eQVzz/h, for the isotope's tabulated quadrupole moment Q (Stone, IAEA, INDC(NDS)-0833, 2021). A site's number counts its element's sites in the structure's order.", "Spin–orbit coupling is left out, which can move the gradients at and beside Sn. In our tests it moved some heavy elements' by next to nothing, and Bi's in Bi₂Se₃ by over half.", "The remaining notes are on the crystal's structure and ground state.", "The gap in r²SCAN is typically 20 to 30% too narrow, by our tests."], "caution": "Some of these results are doubtful; see the notes after them.", "values": {"sites": {"Sr": {"Vzz_1e21_V_per_m2": -5.31, "asymmetry": 0.63, "isotope": "87Sr", "quadrupole_coupling_size_MHz": 39.2, "highest_NQR_line_MHz": 6.31}, "Ca": {"Vzz_1e21_V_per_m2": -2.39, "asymmetry": 0.01, "isotope": "43Ca", "quadrupole_coupling_size_MHz": 2.36, "highest_NQR_line_MHz": 0.505}, "Sn": {"Vzz_1e21_V_per_m2": 1.19, "asymmetry": 0.82}, "O1": {"Vzz_1e21_V_per_m2": 10.1, "asymmetry": 0.04, "Vzz_axis": "along a (towards a neighbouring Sn)", "isotope": "17O", "quadrupole_coupling_size_MHz": 6.22, "highest_NQR_line_MHz": 1.87}, "O2": {"Vzz_1e21_V_per_m2": 8.34, "asymmetry": 0.24, "Vzz_axis": "along a", "isotope": "17O", "quadrupole_coupling_size_MHz": 5.16, "highest_NQR_line_MHz": 1.53}, "O3": {"Vzz_1e21_V_per_m2": 9.4, "asymmetry": 0.12, "Vzz_axis": "at 12° to its shortest bond (to Sn)", "isotope": "17O", "quadrupole_coupling_size_MHz": 5.82, "highest_NQR_line_MHz": 1.74}, "O4": {"Vzz_1e21_V_per_m2": 8.99, "asymmetry": 0.11, "Vzz_axis": "at 14° to its shortest bond (to Sn)", "isotope": "17O", "quadrupole_coupling_size_MHz": 5.56, "highest_NQR_line_MHz": 1.66}}}, "structure": {"cell": {"a": 8.005, "b": 5.616, "c": 5.712}, "sites": [["Sr", "2a", 0, 0.239, 0], ["Ca", "2b", 0.5, 0.2577, 0.0863], ["Sn", "4c", 0.2545, 0.2491, 0.5389], ["O", "2a", 0, 0.324, 0.5545], ["O", "2b", 0.5, 0.1536, 0.5022], ["O", "4c", 0.2125, 0.0443, 0.2457], ["O", "4c", 0.3022, 0.4547, 0.8321]], "relaxed_in": "r²SCAN", "starting_structure": "a calculated one from the Open Quantum Materials Database"}, "ground_state": {"method": "r²SCAN", "program": "dft", "energy_above_hull_meV_per_atom": 11, "magnetic_order": "none"}, "notes_on_the_results": {"notes": ["By Löwdin's projections, O1's p orbital along the axis of Vzz holds 1.53 electrons, and the two across it 1.77 each on average; O3's p orbital along the axis of Vzz holds 1.54 electrons, and the two across it 1.78 each on average; O4's p orbital along the axis of Vzz holds 1.54 electrons, and the two across it 1.78 each on average. These counts move charge from anions to cations, so they compare only between sites with like neighbours, and to about 0.03 electron. In our tests such counts followed large changes of a gradient, but not always those of about 10%.", "Where the asymmetry is near 1, Vzz's sign and axis say little."]}, "run_times": {"this_property": ["r²SCAN single point with electric field gradients (20 atoms, 150 k-points): 26 s on 4 vCPUs (AMD EPYC).", "r²SCAN single point (20 atoms, 150 k-points): 48 s on 4 vCPUs (AMD EPYC).", "Together these used 4.9 vCPU-minutes."]}}